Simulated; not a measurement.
{"subject": "A step of wet etching: the In–N bond of In(NH₂)₂(NH₃)–NHIn(NH₂)₂(NH₃), attacked in water by HCl, with 3 further water molecules", "context": "The cluster is a free molecule that stands for one site of InN, with no lattice to hold it. A metal starts with at most four neighbours here, fewer than it has in many solids, and so may react far more easily than its film. Its levels include its uptake of water, which is taken to be fast, so they aren't like for like with a nonmetal's. It can take up only the case's own few waters, which it shares with any second metal, so it may still have too few. The etchant is met in hydrochloric acid and the SC-2 clean. Clusters and etchants are crossed systematically, so this needn't be a workable etch, and one step's rate isn't a film's etch rate.", "cluster_smiles": "[NH2][In]([NH2])(<-[NH3])[NH:2][In:1]([NH2])([NH2])<-[NH3]", "etchant_smiles": "[ClH:3]", "numbered_atoms": "1 is the centre, 2 leaves it, and 3 or an atom like it attacks. Protons on N, O, S and halogens are free to move, so the names are of the starting forms.", "total_charge": 0, "method": {"search": "A learned potential (OrbMol-v2), with a correction for the solvent that we fitted to DFT, searched at random for the complexes, intermediates and saddles, with protons passing directly or by way of the other molecules. It kept only paths on which the named etchant breaks the named bond, though a water may bind the centre too, and which leave the cluster's other bonds whole. So an attack by another of the molecules, on another bond or on a capping group may be faster. It also left out structures with a further bridge to a metal, which can be much lower. Most of that search ran on a quicker network that we taught to copy the potential, which then refined the lowest. A second search tried more of the waters on each metal, and other ways of sharing them and their protons, at the minima and saddles of the likelier paths, and a third did so again at those that then seemed to decide the barrier. DFT converged those that seemed clearly lower, and ωB97M-V chose among them. B3LYP-D4 binds each of a metal's ligands about 10 kJ/mol more weakly than ωB97M-V. That, and its liking for H₃O⁺, were then allowed for in choosing those forms, the paths and the side wells. All structures are closed shells, so no path by way of radicals, or of the solid's own electrons and holes, was searched.", "structures_and_vibrations": "B3LYP-D4 in PySCF, in a C-PCM continuum of water with SMD's radii (but at least 2 Å for metals), then converged the lowest candidates, followed each saddle downhill to both its ends by relaxations in short steps, and gave the vibrations, by differences of its forces. Its basis is def2-SVP on H to F, and def2-TZVP on heavier atoms without the main groups' f functions, with diffuse functions on N, chalcogens and halogens. Every structure, vibration and energy here is from DFT or beyond. ", "energies": "Final energies are single points by PySCF, in the def2-TZVPD basis with density fitting, in SMD's continuum of water at 25 °C, with SMD18's radii for Br and I and at least 2 Å for each metal. Elements past Kr have def2's scalar-relativistic core potentials, and there is no other relativity, no spin–orbit coupling and no counterpoise correction. The second continuum is C-PCM, with 1.2 times the van der Waals radii (1.32 Å for H, and at least 2.4 Å for metals) and no surface tensions. The values in a vacuum are on the same structures. There most ions with two or more negative charges don't bind their last electrons, which only the basis holds in. CCSD(T) is a composite estimate of its basis limit in a vacuum, with ωB97M-V's solvation energy added: Hartree–Fock in quadruple zeta, MP2's correlation extrapolated from triple and quadruple zeta (both by PySCF), and Psi4's DLPNO-CCSD(T) less its local MP2 in triple zeta, with its normal cut-offs, but for a tight one on pairs and looser ones on triples. The bases are jun-cc-pV(n+d)Z for H, B to F and Al to Cl, cc-pwCVnZ for the d block, and aug-cc-pwCVnZ less its highest diffuse shell for the heavier p block, with core potentials from Cu on. The d block's outer cores and the heavier p block's d shells are correlated, and other cores are frozen. On 14 small reactions of ours, the local approximation was 0.014 eV (0.6% of their mean size) from canonical CCSD(T) on average, and at most 0.04 eV (3%), and bound every complex a little too weakly.", "charges_and_bond_orders": "Charges, Wiberg's bond orders (both in intrinsic atomic orbitals) and frontier levels are ωB97M-V's in SMD. Atoms are numbered by their lines in that point's own structure, and angles are in degrees.", "free_energies": "A free energy adds to each method's energy the zero-point and thermal terms of a rigid rotor and harmonic oscillator, with Grimme's free-rotor entropy for soft modes, at 1 mol/L. Each state is the lowest arrangement that was found for it, with no symmetry number or entropy of conformers, so values are for one bond. Changes of conformer and of hydrogen bonds, the moves of protons away from an intermediate's centre or within the reactants' and products' complexes, and a metal's uptake of water are all taken to be fast.", "barriers_and_rates": "The barrier is the largest rise in free energy along the path, from the separate reactants, their complex, or any intermediate that is reached before that rise's top. B3LYP-D4, with estimated thermal terms, judges which minima off the path are so reached. But where such a minimum seemed deep enough to raise the barrier, and its way in lay within about 30 kJ/mol of that top, ωB97M-V at 25 °C settles it for all methods. Every method's barrier is along the path that is lowest by ωB97M-V, which needn't be its own lowest. Rates are Eyring's, with no tunnelling or recrossing. The continuum is that of pure water at 25 °C at every temperature, which is a rough stand-in for a hot or concentrated bath, and its own entropy is counted in the energy. Bringing molecules together costs a gas's entropy here, so a barrier from the separate reactants probably grows too fast with temperature, by roughly 15 kJ/mol in 100 K, and these rates give no reliable activation energy."}, "known_errors": "These calculations missed their check against measurements, in every method. On 31 measured rates of molecules in water, ωB97M-V's barriers are 13 kJ/mol (17%) off on average, which is over a hundredfold in rate. It orders 49 of 53 clearly different pairs of molecules' rates rightly, but its differences are about as far off as the measured ones are large. Against 19 etch rates of Si, Ge and their compounds, each taken as one site's barrier, it's 27 kJ/mol (30%) off, and orders only 16 of 21 clear pairs rightly, so it doesn't predict selectivities. Its 22 activation energies are 30 kJ/mol (51%) too low on average. No molecule tested an oxidation, fluoride's attack on Si, or any bond of Si or Ge but Si–O, and nothing tested HfO₂, ZrO₂, a low-k film or any III–V compound but AlN. For metals, ωB97M-V's barriers are 15 kJ/mol (29%) too low on average for eight exchanges on dissolved Al and Ga. Against nine etch rates of metals' oxides they are 44 (54%) too low, and order only 8 of 14 clear pairs rightly. In our own tests, three new searches in place of the one, with an earlier and less thorough way of following them up, moved 102 barriers by 4 kJ/mol (6%) on average, 13 of them by over 10, and by at most 26. Converging and vibrating the structures again in a triple-zeta basis on every atom moved 21 smaller cases' barriers by 1.2 kJ/mol (1.4%) on average, and by at most 4. The forces leave out the grid's response. Adding it, on a finer grid, moved 34 structures' free energies by 0.3 kJ/mol on average (0.4% of a typical barrier), and by at most 3.", "separate_reactants": {"about": "The zero of every level is the cluster alone at 1 mol/L, and the etchant together with its waters at 1 mol/L, each in the continuum. That leaves out the coming together of Cl⁻ and H₃O⁺ from a dilute bath, whose free energy is +22 kJ/mol by ωB97M-V at 1 mol/L, from three waters round each. The cluster's form has NH₂(In) and NH₂(In)(In) in place of the named form's NH(In)(In) and NH₃(In), since none was found that is clearly lower by ωB97M-V. Its metal has taken up no more water there, so the other levels include any that it then binds.", "cluster": {"centre": "In6", "centre's_charge": 1.43, "centre's_neighbours": [{"atoms": "In6–N5", "group": "NH₂(In), which leaves", "length_ang": 2.239, "bond_order": 0.39, "charge": -1.03, "hydrogen_bonds_accepted": 0}, {"atoms": "In6–N7", "group": "NH₂", "length_ang": 2.124, "bond_order": 0.66, "charge": -1.1, "hydrogen_bonds_accepted": 0, "angle_from_the_leaving_atom": 110}, {"atoms": "In6–N8", "group": "NH₂", "length_ang": 2.139, "bond_order": 0.59, "charge": -1.07, "hydrogen_bonds_accepted": 1, "angle_from_the_leaving_atom": 99}, {"atoms": "In6–N9", "group": "NH₂", "length_ang": 2.122, "bond_order": 0.65, "charge": -1.1, "hydrogen_bonds_accepted": 0, "angle_from_the_leaving_atom": 103}], "highest_filled_eV": -8.702, "lowest_empty_eV": 0.218}, "etchant_with_its_waters": {"molecules": "Cl⁻ + H₃O⁺ + 2 H₂O", "highest_filled_eV": -9.665}}, "mechanism": "binding first: the metal takes a new group, beside its waters or in place of one, and the bond breaks afterwards", "lowest_path_found": [{"point": "the reactants' complex", "molecules": "In₂H₂₂N₇O₃⁺ + Cl⁻", "free_energy_at_25_C_kJ_per_mol": {"ωB97M-V": -293.5, "PBE0-D3(BJ)": -275.6, "r²SCAN-D4": -295.3, "LC-ωPBE-D3(BJ)": -299.4, "ωB97M-V in C-PCM": -285.9}, "energy_without_thermal_terms_by_ωB97M-V_kJ_per_mol": -373.6, "centre": "In6", "centre's_charge": 1.48, "centre's_neighbours": [{"atoms": "In6–N5", "group": "NH₂(In), which leaves", "length_ang": 2.252, "bond_order": 0.4, "charge": -1.01, "hydrogen_bonds_accepted": 0}, {"atoms": "In6–N7", "group": "NH₃", "length_ang": 2.36, "bond_order": 0.29, "charge": -0.81, "hydrogen_bonds_accepted": 0, "angle_from_the_leaving_atom": 173}, {"atoms": "In6–N8", "group": "NH₃", "length_ang": 2.301, "bond_order": 0.33, "charge": -0.83, "hydrogen_bonds_accepted": 0, "angle_from_the_leaving_atom": 92}, {"atoms": "In6–N9", "group": "NH₃", "length_ang": 2.355, "bond_order": 0.3, "charge": -0.82, "hydrogen_bonds_accepted": 0, "angle_from_the_leaving_atom": 88}, {"atoms": "In6–O12", "group": "OH", "length_ang": 2.163, "bond_order": 0.44, "charge": -1.0, "hydrogen_bonds_accepted": 1, "angle_from_the_leaving_atom": 96}, {"atoms": "In6–O13", "group": "OH", "length_ang": 2.155, "bond_order": 0.48, "charge": -1.05, "hydrogen_bonds_accepted": 0, "angle_from_the_leaving_atom": 97}]}, {"point": "saddle 1", "what": "Between the two ends of its descents, In6–Cl10 forms.", "unstable_mode_per_cm": "39i", "that_mode_mostly_changes": ["In6–Cl10"], "free_energy_at_25_C_kJ_per_mol": {"ωB97M-V": -274.3, "PBE0-D3(BJ)": -250.4, "r²SCAN-D4": -275.0, "LC-ωPBE-D3(BJ)": -278.0, "ωB97M-V in C-PCM": -268.6}, "energy_without_thermal_terms_by_ωB97M-V_kJ_per_mol": -352.5, "centre": "In6", "centre's_charge": 1.41, "centre's_neighbours": [{"atoms": "In6–N5", "group": "NH₂(In), which leaves", "length_ang": 2.195, "bond_order": 0.45, "charge": -1.01, "hydrogen_bonds_accepted": 0}, {"atoms": "In6–N7", "group": "NH₃", "length_ang": 2.333, "bond_order": 0.31, "charge": -0.82, "hydrogen_bonds_accepted": 0, "angle_from_the_leaving_atom": 88}, {"atoms": "In6–N8", "group": "NH₂", "length_ang": 2.138, "bond_order": 0.58, "charge": -1.08, "hydrogen_bonds_accepted": 1, "angle_from_the_leaving_atom": 106}, {"atoms": "In6–N9", "group": "NH₃", "length_ang": 2.389, "bond_order": 0.28, "charge": -0.81, "hydrogen_bonds_accepted": 0, "angle_from_the_leaving_atom": 87}, {"atoms": "In6–Cl10", "group": "Cl", "length_ang": 3.218, "bond_order": 0.21, "charge": -0.81, "hydrogen_bonds_accepted": 1, "angle_from_the_leaving_atom": 75}, {"atoms": "In6–O13", "group": "OH", "length_ang": 2.123, "bond_order": 0.51, "charge": -1.04, "hydrogen_bonds_accepted": 0, "angle_from_the_leaving_atom": 146}]}, {"point": "intermediate 1", "what": "an intermediate with the bond whole, and a new group other than water on the metal", "molecules": "In₂H₂₂N₇O₃Cl", "free_energy_at_25_C_kJ_per_mol": {"ωB97M-V": -282.6, "PBE0-D3(BJ)": -257.2, "r²SCAN-D4": -284.8, "LC-ωPBE-D3(BJ)": -284.4, "ωB97M-V in C-PCM": -272.0}, "energy_without_thermal_terms_by_ωB97M-V_kJ_per_mol": -355.5, "centre": "In6", "centre's_charge": 1.38, "centre's_neighbours": [{"atoms": "In6–N5", "group": "NH₂(In), which leaves", "length_ang": 2.232, "bond_order": 0.42, "charge": -1.01, "hydrogen_bonds_accepted": 0}, {"atoms": "In6–N7", "group": "NH₃", "length_ang": 2.371, "bond_order": 0.28, "charge": -0.8, "hydrogen_bonds_accepted": 0, "angle_from_the_leaving_atom": 164}, {"atoms": "In6–N8", "group": "NH₂", "length_ang": 2.162, "bond_order": 0.54, "charge": -1.08, "hydrogen_bonds_accepted": 1, "angle_from_the_leaving_atom": 100}, {"atoms": "In6–N9", "group": "NH₃", "length_ang": 2.369, "bond_order": 0.29, "charge": -0.81, "hydrogen_bonds_accepted": 0, "angle_from_the_leaving_atom": 89}, {"atoms": "In6–Cl10", "group": "Cl", "length_ang": 2.75, "bond_order": 0.42, "charge": -0.71, "hydrogen_bonds_accepted": 0, "angle_from_the_leaving_atom": 85}, {"atoms": "In6–O13", "group": "OH", "length_ang": 2.165, "bond_order": 0.44, "charge": -1.01, "hydrogen_bonds_accepted": 1, "angle_from_the_leaving_atom": 96}]}, {"point": "saddle 2", "what": "Between the two ends of its descents, In6–N5 breaks.", "unstable_mode_per_cm": "99i", "that_mode_mostly_changes": ["N5–In6"], "free_energy_at_25_C_kJ_per_mol": {"ωB97M-V": -228.6, "PBE0-D3(BJ)": -206.9, "r²SCAN-D4": -235.2, "LC-ωPBE-D3(BJ)": -228.6, "ωB97M-V in C-PCM": -215.7}, "energy_without_thermal_terms_by_ωB97M-V_kJ_per_mol": -303.2, "centre": "In6", "centre's_charge": 1.35, "centre's_neighbours": [{"atoms": "In6–N5", "group": "NH₂(In), which leaves", "length_ang": 3.112, "bond_order": 0.09, "charge": -1.05, "hydrogen_bonds_accepted": 1}, {"atoms": "In6–N7", "group": "NH₃", "length_ang": 2.331, "bond_order": 0.31, "charge": -0.82, "hydrogen_bonds_accepted": 0, "angle_from_the_leaving_atom": 92}, {"atoms": "In6–N8", "group": "NH₃", "length_ang": 2.389, "bond_order": 0.27, "charge": -0.81, "hydrogen_bonds_accepted": 0, "angle_from_the_leaving_atom": 84}, {"atoms": "In6–N9", "group": "NH₂", "length_ang": 2.118, "bond_order": 0.61, "charge": -1.06, "hydrogen_bonds_accepted": 1, "angle_from_the_leaving_atom": 80}, {"atoms": "In6–Cl10", "group": "Cl", "length_ang": 2.515, "bond_order": 0.61, "charge": -0.6, "hydrogen_bonds_accepted": 0, "angle_from_the_leaving_atom": 165}, {"atoms": "In6–O13", "group": "OH", "length_ang": 2.095, "bond_order": 0.53, "charge": -1.06, "hydrogen_bonds_accepted": 0, "angle_from_the_leaving_atom": 63}]}, {"point": "the products' complex", "molecules": "InH₁₁N₃O₂Cl + InH₁₁N₄O", "free_energy_at_25_C_kJ_per_mol": {"ωB97M-V": -255.6, "PBE0-D3(BJ)": -237.7, "r²SCAN-D4": -260.6, "LC-ωPBE-D3(BJ)": -260.0, "ωB97M-V in C-PCM": -248.1}, "energy_without_thermal_terms_by_ωB97M-V_kJ_per_mol": -325.9, "centre": "In6", "centre's_charge": 1.4, "centre's_neighbours": [{"atoms": "In6–N5", "group": "NH₂(In), which leaves", "length_ang": 4.328, "bond_order": 0, "charge": -1.06, "hydrogen_bonds_accepted": 1}, {"atoms": "In6–N7", "group": "NH₃", "length_ang": 2.288, "bond_order": 0.33, "charge": -0.83, "hydrogen_bonds_accepted": 0}, {"atoms": "In6–N8", "group": "NH₃", "length_ang": 2.298, "bond_order": 0.33, "charge": -0.82, "hydrogen_bonds_accepted": 0}, {"atoms": "In6–N9", "group": "NH₃", "length_ang": 2.353, "bond_order": 0.29, "charge": -0.81, "hydrogen_bonds_accepted": 0}, {"atoms": "In6–Cl10", "group": "Cl", "length_ang": 2.609, "bond_order": 0.52, "charge": -0.65, "hydrogen_bonds_accepted": 0}, {"atoms": "In6–O12", "group": "OH", "length_ang": 2.143, "bond_order": 0.45, "charge": -1.0, "hydrogen_bonds_accepted": 1}, {"atoms": "In6–O13", "group": "OH", "length_ang": 2.145, "bond_order": 0.47, "charge": -1.05, "hydrogen_bonds_accepted": 0}]}], "barrier": {"at_25_C_kJ_per_mol": {"ωB97M-V": 64.9, "PBE0-D3(BJ)": 68.7, "r²SCAN-D4": 60.1, "LC-ωPBE-D3(BJ)": 70.8, "ωB97M-V in C-PCM": 70.2}, "range_over_the_methods_kJ_per_mol": 10.7, "that_range_as_percent_of_ωB97M-V's_barrier": 16, "by_ωB97M-V_it_runs": "from the reactants' complex to saddle 2", "its_parts_by_ωB97M-V_kJ_per_mol": {"energy_in_a_vacuum": 103.1, "the_continuum": -32.7, "zero_point_energy": -5.2, "thermal_enthalpy": 0.3, "minus_T_times_entropy": -0.7}, "the_same_rise_by_the_structures'_B3LYP-D4_kJ_per_mol": 69.6}, "rates": [{"celsius": 25, "barrier_by_ωB97M-V_kJ_per_mol": 64.9, "log10_of_the_rate_per_second_with_1_mol_per_L_of_etchant_with_its_parts_together": {"ωB97M-V": 1.4, "PBE0-D3(BJ)": 0.7, "r²SCAN-D4": 2.3, "LC-ωPBE-D3(BJ)": 0.4, "ωB97M-V in C-PCM": 0.5}}, {"celsius": 80, "barrier_by_ωB97M-V_kJ_per_mol": 65.1, "log10_of_the_rate_per_second_with_1_mol_per_L_of_etchant_with_its_parts_together": {"ωB97M-V": 3.2, "PBE0-D3(BJ)": 2.7, "r²SCAN-D4": 4.0, "LC-ωPBE-D3(BJ)": 2.4, "ωB97M-V in C-PCM": 2.4}}], "other_minima": [{"point": "intermediate 2", "what": "an intermediate with the bond whole, and a new group other than water on the metal", "molecules": "In₂H₂₂N₇O₃Cl", "free_energy_at_25_C_kJ_per_mol": {"ωB97M-V": -279.1, "PBE0-D3(BJ)": -254.6, "r²SCAN-D4": -283.8, "LC-ωPBE-D3(BJ)": -281.3, "ωB97M-V in C-PCM": -267.4}, "energy_without_thermal_terms_by_ωB97M-V_kJ_per_mol": -351.9, "centre": "In6", "centre's_charge": 1.39, "centre's_neighbours": [{"atoms": "In6–N5", "group": "NH₂(In), which leaves", "length_ang": 2.204, "bond_order": 0.46, "charge": -1.01, "hydrogen_bonds_accepted": 0}, {"atoms": "In6–N7", "group": "NH₃", "length_ang": 2.313, "bond_order": 0.32, "charge": -0.82, "hydrogen_bonds_accepted": 0, "angle_from_the_leaving_atom": 93}, {"atoms": "In6–N8", "group": "NH₃", "length_ang": 2.369, "bond_order": 0.28, "charge": -0.81, "hydrogen_bonds_accepted": 0, "angle_from_the_leaving_atom": 89}, {"atoms": "In6–N9", "group": "NH₃", "length_ang": 2.295, "bond_order": 0.32, "charge": -0.84, "hydrogen_bonds_accepted": 0, "angle_from_the_leaving_atom": 89}, {"atoms": "In6–Cl10", "group": "Cl", "length_ang": 2.619, "bond_order": 0.51, "charge": -0.66, "hydrogen_bonds_accepted": 0, "angle_from_the_leaving_atom": 92}, {"atoms": "In6–O13", "group": "OH", "length_ang": 2.143, "bond_order": 0.48, "charge": -1.04, "hydrogen_bonds_accepted": 0, "angle_from_the_leaving_atom": 176}], "imaginary_modes_counted_as_real_per_cm": ["40i"]}], "ways_into_side_wells": [{"from": "the reactants' complex", "to": "intermediate 2", "point": "saddle 3", "what": "Between the two ends of its descents, In6–Cl10 forms.", "unstable_mode_per_cm": "50i", "that_mode_mostly_changes": ["In6–Cl10"], "free_energy_at_25_C_kJ_per_mol": {"ωB97M-V": -256.6, "PBE0-D3(BJ)": -234.0, "r²SCAN-D4": -258.8, "LC-ωPBE-D3(BJ)": -259.7, "ωB97M-V in C-PCM": -248.3}, "energy_without_thermal_terms_by_ωB97M-V_kJ_per_mol": -335.3, "centre": "In6", "centre's_charge": 1.46, "centre's_neighbours": [{"atoms": "In6–N5", "group": "NH₂(In), which leaves", "length_ang": 2.162, "bond_order": 0.51, "charge": -1.01, "hydrogen_bonds_accepted": 0}, {"atoms": "In6–N7", "group": "NH₃", "length_ang": 2.331, "bond_order": 0.31, "charge": -0.81, "hydrogen_bonds_accepted": 0, "angle_from_the_leaving_atom": 94}, {"atoms": "In6–N8", "group": "NH₃", "length_ang": 2.239, "bond_order": 0.37, "charge": -0.82, "hydrogen_bonds_accepted": 0, "angle_from_the_leaving_atom": 106}, {"atoms": "In6–N9", "group": "NH₃", "length_ang": 2.294, "bond_order": 0.34, "charge": -0.83, "hydrogen_bonds_accepted": 0, "angle_from_the_leaving_atom": 90}, {"atoms": "In6–Cl10", "group": "Cl", "length_ang": 3.334, "bond_order": 0.19, "charge": -0.82, "hydrogen_bonds_accepted": 1, "angle_from_the_leaving_atom": 165}, {"atoms": "In6–O13", "group": "OH", "length_ang": 2.093, "bond_order": 0.55, "charge": -1.03, "hydrogen_bonds_accepted": 0, "angle_from_the_leaving_atom": 115}], "other_imaginary_modes_counted_as_real_per_cm": ["33i"]}], "net_reaction": {"about": "That bond's reaction with the neutral reagent, between separate molecules in the continuum with no explicit water, each at 1 mol/L but for water, which is pure. The form of [NH2][In]([NH2])(<-[NH3])[NH][In]([NH2])([NH2])<-[NH3] that is used has NH₂(In) and NH₂(In)(In) in place of the named form's NH(In)(In) and NH₃(In), since none was found that is clearly lower by ωB97M-V. Against eight measured equilibria, ωB97M-V's net reactions are 28 kJ/mol (109%) too favourable for the four in which HF replaces a borate's OH, and 6 (47%) off on average for the rest.", "smiles": "Cl + [NH2][In]([NH2])(<-[NH3])[NH][In]([NH2])([NH2])<-[NH3] >> [NH2][In]([NH2])(<-[NH3])[Cl] + [NH2][In]([NH2])([NH2])<-[NH3]", "free_energy_at_25_C_kJ_per_mol": {"ωB97M-V": -122.7, "PBE0-D3(BJ)": -120.1, "r²SCAN-D4": -123.9, "LC-ωPBE-D3(BJ)": -117.0, "CCSD(T)": -119.4, "ωB97M-V in C-PCM": -122.5}, "energy_without_thermal_terms_by_ωB97M-V_kJ_per_mol": -110.0}, "other_saddles_or_held_points": {"about": "These are the structures' own B3LYP-D4 energies, with no thermal terms, above the reactants' complex. None is on the paths above.", "list": [{"between": ["the reactants' complex", "a side reaction's product"], "is_a_saddle": true, "energy_kJ_per_mol": 72.8, "changing_bonds_ang": ["N–In 3.30"]}, {"between": ["intermediate 1", "an intermediate with the bond whole, and a new group other than water on the metal"], "is_a_saddle": true, "energy_kJ_per_mol": 78.9, "changing_bonds_ang": ["N–H 1.37", "O–H 1.16"]}, {"between": ["the products' complex", "intermediate 2"], "is_a_saddle": true, "energy_kJ_per_mol": 103.9, "changing_bonds_ang": ["N–In 3.29"]}, {"between": ["the products' complex", "an intermediate with the bond whole, and a new group other than water on the metal"], "is_a_saddle": true, "energy_kJ_per_mol": 109.5, "changing_bonds_ang": ["N–In 3.21"]}]}, "starts_in_the_search": 10739, "series": ["M(NH₂)₂(NH₃)–NHM(NH₂)₂(NH₃), in which what changes is the element M", "In(NH₂)₂(NH₃)–NHIn(NH₂)₂(NH₃) with each etchant"], "structures_ang": {"the separate cluster": ["N 0.245 1.380 -2.375", "In -1.299 0.896 -1.040", "N -1.514 -1.340 -1.251", "N -3.253 1.619 -1.304", "N -0.511 0.775 1.001", "In 1.357 -0.446 1.177", "N 2.037 -0.434 3.188", "N 0.609 -2.314 0.450", "N 2.685 0.507 -0.177", "H 0.108 2.298 -2.804", "H 1.126 1.430 -1.854", "H -2.421 -1.682 -0.921", "H -1.415 -1.650 -2.221", "H -3.254 2.628 -1.477", "H -3.806 1.483 -0.453", "H -1.229 0.390 1.622", "H -0.330 1.720 1.353", "H 2.246 0.519 3.499", "H 1.309 -0.774 3.822", "H 0.276 -2.903 1.219", "H 1.354 -2.853 0.002", "H 3.616 0.613 0.233", "H -0.759 -1.803 -0.674", "H 2.822 -0.061 -1.017"], "the reactants' complex": ["N -2.881 -1.242 1.148", "In -0.736 -2.056 0.632", "N 1.474 -2.749 0.251", "N -1.171 -2.108 -1.442", "N 0.137 -0.196 1.377", "In 1.074 1.184 -0.136", "N 1.846 2.816 -1.656", "N -0.626 0.792 -1.636", "N -0.275 2.920 0.708", "Cl -3.375 1.873 0.001", "O -1.103 -3.565 2.056", "O 2.224 -0.349 -1.140", "O 2.693 1.858 1.116", "H -3.044 -0.294 0.770", "H -3.614 -1.848 0.771", "H 2.020 -2.890 1.104", "H 1.561 -3.600 -0.308", "H -0.606 -2.804 -1.934", "H -2.146 -2.354 -1.626", "H -0.794 -0.234 -1.734", "H 0.868 -0.431 2.055", "H 1.092 3.348 -2.099", "H 2.458 3.493 -1.194", "H -1.512 1.200 -1.305", "H -0.436 1.175 -2.564", "H -1.277 2.698 0.589", "H -0.107 3.052 1.708", "H -0.109 3.824 0.260", "H -0.341 -4.162 2.102", "H 1.897 -1.959 -0.279", "H -3.033 -1.192 2.158", "H 3.162 -0.122 -1.072", "H 2.391 2.388 -2.409", "H 2.848 1.208 1.817", "H -0.561 0.328 1.912"], "saddle 1": ["N 0.404 -1.924 3.410", "In 0.714 -0.641 1.454", "N -1.557 -0.953 1.192", "N 0.861 -2.708 0.303", "N 1.090 0.363 -0.504", "In -0.559 1.231 -1.664", "N -1.132 2.460 0.235", "N -2.175 -0.162 -1.537", "N 0.486 0.312 -3.606", "Cl 1.730 3.494 -1.636", "O 2.790 -0.742 2.019", "O 0.195 1.174 2.503", "O -1.173 2.850 -2.892", "H -0.060 -2.821 3.246", "H 1.300 -2.128 3.859", "H -2.078 -0.342 1.824", "H -1.867 -0.733 0.211", "H 0.342 -2.678 -0.579", "H 1.831 -2.933 0.070", "H -2.113 -0.877 -2.266", "H 1.719 1.156 -0.348", "H -2.141 2.505 0.394", "H -0.798 3.420 0.124", "H 1.006 1.653 2.728", "H -3.076 0.300 -1.685", "H 1.343 0.823 -3.833", "H 0.744 -0.672 -3.500", "H -0.125 0.378 -4.424", "H 3.314 -0.242 1.377", "H -1.847 -1.911 1.404", "H -0.164 -1.418 4.094", "H 0.493 -3.500 0.836", "H -0.688 2.070 1.089", "H -0.430 3.471 -2.798", "H 1.622 -0.276 -1.101"], "intermediate 1": ["N -2.370 2.426 1.432", "In -0.376 1.158 1.760", "N 1.631 0.002 2.018", "N 0.588 2.310 0.001", "N -1.136 -0.302 0.260", "In 0.239 -1.416 -1.101", "N 1.139 -2.932 -2.686", "N 1.724 0.107 -1.488", "N -1.064 -0.713 -2.950", "Cl -1.618 -3.437 -0.945", "O -1.310 0.054 3.369", "O 0.354 2.747 3.031", "O 1.320 -2.430 0.476", "H -3.201 1.829 1.443", "H -2.382 2.935 0.544", "H 1.848 -0.142 3.006", "H 2.425 0.498 1.608", "H 1.288 2.990 0.304", "H -0.094 2.819 -0.566", "H 1.908 0.188 -2.492", "H -1.817 0.188 -0.326", "H 1.332 -2.507 -3.596", "H 2.017 -3.332 -2.348", "H 0.164 2.522 3.953", "H 2.624 -0.156 -1.075", "H -1.496 0.201 -2.792", "H -0.525 -0.643 -3.817", "H -1.821 -1.380 -3.115", "H -1.068 0.456 4.216", "H 1.575 -0.930 1.562", "H -2.490 3.119 2.174", "H 1.058 1.596 -0.618", "H 0.487 -3.706 -2.835", "H 0.736 -3.109 0.845", "H -1.688 -1.013 0.746"], "saddle 2": ["N -3.323 1.282 0.593", "In -1.198 0.398 1.244", "N 0.883 -0.347 1.985", "N -0.728 2.548 2.227", "N -0.371 1.043 -0.645", "In 1.419 -1.149 -1.939", "N 0.513 -2.824 -0.595", "N 2.215 0.638 -3.311", "N 2.679 -0.550 -0.345", "Cl 2.492 -2.809 -3.493", "O -2.025 0.063 3.214", "O -1.788 -1.583 0.562", "O -0.469 -0.849 -2.796", "H -3.400 2.291 0.744", "H -4.085 0.844 1.116", "H 1.276 0.241 2.724", "H 1.569 -0.374 1.194", "H -1.083 3.312 1.647", "H 0.277 2.703 2.332", "H 1.894 1.544 -2.959", "H 0.568 1.421 -0.495", "H 0.220 -3.638 -1.140", "H 1.164 -3.158 0.118", "H 3.236 0.677 -3.356", "H -1.145 2.654 3.155", "H 1.872 0.551 -4.270", "H 3.306 -1.324 -0.105", "H 3.292 0.218 -0.629", "H -2.404 -0.827 3.251", "H 0.817 -1.292 2.369", "H -3.508 1.116 -0.400", "H -2.201 -2.071 1.288", "H -0.330 -2.441 -0.114", "H -0.724 -0.143 -2.158", "H -0.910 1.832 -1.013"], "the products' complex": ["N 4.238 0.319 0.122", "In 2.030 0.870 0.936", "N -0.023 1.611 1.828", "N 1.588 1.749 -0.948", "N 1.516 -1.167 1.295", "In -2.021 -0.688 -1.152", "N -1.342 -1.504 0.875", "N 0.134 -0.599 -1.945", "N -4.239 -0.842 -0.381", "Cl -2.894 0.253 -3.424", "O 3.098 1.894 2.460", "O -1.941 1.277 -0.302", "O -2.204 -2.710 -1.845", "H 4.769 1.145 -0.167", "H 4.199 -0.307 -0.686", "H -0.321 1.056 2.633", "H -0.006 2.587 2.130", "H 0.978 2.565 -0.854", "H 2.431 2.080 -1.424", "H 0.649 0.275 -1.674", "H 1.705 -1.407 2.272", "H -1.794 -1.004 1.644", "H -1.589 -2.490 0.983", "H 0.678 -1.392 -1.596", "H 0.134 -0.664 -2.965", "H -4.422 -1.729 0.095", "H -4.900 -0.777 -1.159", "H -4.472 -0.092 0.274", "H 2.475 2.299 3.080", "H -0.750 1.520 1.089", "H 4.793 -0.155 0.838", "H -1.851 1.925 -1.015", "H -0.301 -1.417 1.016", "H -2.459 -2.690 -2.778", "H 2.114 -1.791 0.748"], "intermediate 2": ["N -0.435 1.590 3.673", "In 0.250 0.632 1.536", "N -1.818 0.624 0.871", "N -0.234 -1.477 2.605", "N 1.166 -0.521 -0.187", "In 0.361 -0.369 -2.233", "N -0.269 1.837 -1.939", "N 1.044 -2.601 -2.634", "N -1.669 -1.075 -1.429", "Cl 2.664 0.452 -3.170", "O 2.216 0.562 2.467", "O 0.615 2.620 0.684", "O -0.485 -0.354 -4.201", "H -1.427 1.417 3.852", "H 0.083 1.227 4.477", "H -2.106 1.569 0.600", "H 1.092 -2.794 -3.637", "H -0.592 -2.160 1.933", "H 0.595 -1.892 3.038", "H 1.972 -2.790 -2.246", "H 2.157 -0.269 -0.227", "H -1.285 1.952 -1.954", "H 0.109 2.422 -2.687", "H 1.565 2.806 0.723", "H 0.403 -3.288 -2.227", "H -1.854 -0.490 -0.566", "H -2.442 -0.948 -2.086", "H -1.672 -2.060 -1.152", "H 2.238 1.142 3.241", "H -2.437 0.373 1.646", "H -0.307 2.605 3.670", "H -0.940 -1.388 3.339", "H 0.078 2.208 -1.030", "H 0.198 -0.048 -4.816", "H 1.165 -1.513 0.069"], "saddle 3": ["N -3.510 1.734 0.242", "In -1.566 0.285 0.321", "N -1.063 0.788 -1.730", "N -3.039 -1.415 -0.551", "N 0.013 -1.358 0.547", "In 2.005 -0.830 -0.107", "N 2.807 -0.505 2.057", "N 2.029 1.405 -0.227", "N 1.285 -0.787 -2.285", "Cl 5.187 0.151 -0.281", "O -2.256 -0.289 2.295", "O -0.369 1.935 1.130", "O 3.288 -2.459 -0.395", "H -4.157 1.463 -0.503", "H -4.050 1.758 1.110", "H -0.807 1.778 -1.789", "H 2.892 1.784 0.168", "H -2.603 -1.926 -1.322", "H -3.285 -2.104 0.163", "H 1.951 1.762 -1.182", "H 0.023 -1.666 1.522", "H 3.786 -0.216 1.955", "H 2.790 -1.358 2.621", "H -0.292 1.827 2.089", "H 1.199 1.741 0.319", "H 1.933 -0.347 -2.943", "H 1.067 -1.716 -2.652", "H 0.394 -0.218 -2.242", "H -2.804 0.413 2.673", "H -1.891 0.697 -2.325", "H -3.220 2.695 0.045", "H -3.917 -1.032 -0.909", "H 2.317 0.221 2.585", "H 4.165 -2.036 -0.411", "H -0.300 -2.173 0.012"]}, "run_times": ["search by a learned potential (OrbMol-v2) plus a model of solvation (35 atoms): 898 s on 32 vCPUs (Intel Xeon).", "convergence of saddles, with the descents to their ends, by B3LYP-D4 in C-PCM water, in PySCF, 11 runs (35 atoms): 747 to 5,083 s each on 16 vCPUs (AMD EPYC, Intel Xeon).", "relaxation of the lowest candidates by B3LYP-D4 in C-PCM water, in PySCF, 6 runs (35 atoms): 300 to 1,278 s each on 16 vCPUs (AMD EPYC, Intel Xeon).", "search by a learned potential (OrbMol-v2) plus a model of solvation, 10 runs (11 to 35 atoms): 53 to 1,665 s each on 16 vCPUs (AMD EPYC, Intel Xeon).", "vibrations by B3LYP-D4 in C-PCM water, in PySCF, 7 runs (35 atoms): 1,501 to 2,177 s each on 32 vCPUs (AMD EPYC, Intel Xeon).", "def2-TZVPD single points in PySCF, in four functionals in SMD water, and in ωB97M-V also in C-PCM and a vacuum, 11 runs (35 atoms): 967 to 1,622 s each on 8 vCPUs (AMD EPYC, Intel Xeon).", "relaxation of the lowest candidates by B3LYP-D4 in C-PCM water, in PySCF, 2 runs (24 atoms): 383 to 536 s each on 8 vCPUs (AMD EPYC, Intel Xeon).", "vibrations by B3LYP-D4 in C-PCM water, in PySCF, 2 runs (24 atoms): 663 to 1,068 s each on 16 vCPUs (AMD EPYC).", "def2-TZVPD single points in PySCF, in four functionals in SMD water, and in ωB97M-V also in C-PCM and a vacuum, 6 runs (2 to 24 atoms): 9 to 888 s each on 4 vCPUs (AMD EPYC, Intel Xeon).", "relaxation of the lowest candidates by B3LYP-D4 in C-PCM water, in PySCF, 4 runs (2 to 14 atoms): 16 to 324 s each on 4 vCPUs (AMD EPYC).", "vibrations by B3LYP-D4 in C-PCM water, in PySCF, 4 runs (2 to 14 atoms): 7 to 354 s each on 4 vCPUs (AMD EPYC).", "search by a learned potential (OrbMol-v2) plus a model of solvation (2 atoms): 9 s on 4 vCPUs (AMD EPYC)."]}